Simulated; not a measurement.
{"formula": "LaNiAsO", "space_group": "P4/nmm", "property": "Bader charges", "method": {"name": "r²SCAN, with Bader's analysis of the density", "program": "our DFT code", "known_error": "In our tests on over 100 crystals, our DFT code's and VASP's mean charges of an element differed by 0.01 e in the median, and by about 0.3 e at most, in perchlorates, where our DFT code's match a calculation with all the electrons."}, "notes": ["A Bader charge is not an oxidation state: in a salt it's usually smaller, and in an alloy it also counts how the atoms share the space.", "Our own script averages the atoms' charges, and gives any maximum of the density on a bond between two like atoms of a non-metal or metalloid to those atoms.", "Electrons between the atoms, as in an electride, count as an atom's unless the density has a maximum there."], "structure": {"origin_choice": 2, "cell": {"a": 4.099, "c": 8.294}, "sites": [["La", "2c", 0.25, 0.25, 0.3538], ["Ni", "2a", 0.75, 0.25, 0], ["As", "2c", 0.25, 0.25, 0.8654], ["O", "2b", 0.75, 0.25, 0.5]], "relaxed_in": "r²SCAN", "starting_structure": "a calculated one from the Materials Project"}, "values": {"mean_charges_e": {"La": 2.0, "Ni": 0.03, "As": -0.67, "O": -1.35}, "mean_basin_volumes_Å3": {"La": 19.5, "Ni": 13.5, "As": 23.3, "O": 13.4}}, "ground_state": {"method": "r²SCAN", "program": "our DFT code", "energy_above_hull_meV_per_atom": 0, "magnetic_order": "none"}, "run_times": {"this_property": ["Our DFT code, r²SCAN single point with Bader charges (8 atoms, 576 k-points): 27 s on 4 vCPUs (AMD EPYC)."]}}